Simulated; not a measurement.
{"formula": "SrPd4O8", "space_group": "R-3m", "property": "band gap", "method": {"name": "HSE06, without phonons or spin–orbit coupling", "program": "dft", "known_error": "In our one test on a magnet of a 4d or 5d metal HSE06's gap was about 2 eV wider than the measured one, and in 44 magnetic insulators of 3d metals it missed by 0.7 eV on average."}, "notes": ["Whether the gap is direct is judged in the zone of the magnetic cell, which is twice as large as the crystal's primitive cell and folds its bands.", "The remaining notes are on the crystal's structure and ground state.", "r²SCAN can choose the wrong magnetic order, or give one to a crystal that really has none."], "caution": "Some of these results are doubtful; see the notes after them.", "structure": {"cell": {"a": 6.192, "c": 17.914}, "sites": [["Sr", "3a", 0, 0, 0], ["Pd", "3b", 0, 0, 0.5], ["Pd", "9d", 0.5, 0, 0.5], ["O", "6c", 0, 0, 0.2213], ["O", "18h", 0.1535, 0.8465, 0.108]], "relaxed_in": "r²SCAN", "starting_structure": "a calculated one from the Alexandria database"}, "values": {"band_gap_eV": 1.52, "gap_type": "direct", "least_direct_gap_eV": 1.52}, "ground_state": {"method": "r²SCAN", "program": "dft", "energy_above_hull_meV_per_atom": 70, "band_gap_eV": 0.27, "magnetic_order": "antiferromagnetic"}, "notes_on_the_results": {"notes": ["HSE06 can hold up moments and open a false gap in a compound of a 4d or 5d metal that is really a metal, as many ruthenates and molybdates are."]}, "run_times": {"this_property": ["HSE06 single point with band energies (26 atoms, 24 k-points, bands at 6 k-points, spin-polarised): 1.9 min on 16 vCPUs (AMD EPYC)."]}}